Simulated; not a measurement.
{"formula": "NaSbO3", "space_group": "Pnma", "property": "refractive index and optical absorption", "method": {"name": "r²SCAN by independent particles, moved to HSE06's gap, without excitons, local fields, phonons or spin–orbit coupling", "program": "dft", "known_error": "In our tests on 54 crystals with direct gaps over 1.2 eV, it missed the refractive index measured below the gap by 3% on average, while Abbe numbers were about a quarter too high, and absorption near the edge was often only half the measured."}, "notes": ["If p, d or f levels of Sb form a band edge, spin–orbit coupling mixes them, which can brighten a weak or forbidden transition, though not one that parity forbids, and can shrink the spread between polarisations.", "The onsets share the error of HSE06's gap. In our tests on 31 oxides and halides of Zn, Cd, Ga, In, Ge, Sn or Sb, HSE06's gap was nearly always narrower than the measured one, by 0.55 eV on average.", "The remaining notes are on the crystal's structure and ground state.", "A real form can lie above another if it is made at high pressure or temperature. DFT can also misrank two forms, as r²SCAN puts rutile above anatase, and hcp Co above bcc.", "The gap in r²SCAN is typically 20 to 30% too narrow, by our tests."], "caution": "The crystal's structure or ground state is in some doubt; see the notes after the results.", "structure": {"cell": {"a": 5.462, "b": 7.677, "c": 5.388}, "sites": [["Na", "4c", 0.04, 0.25, 0.4912], ["Sb", "4a", 0, 0, 0], ["O", "4c", 0.4765, 0.25, 0.5882], ["O", "8d", 0.2052, 0.5454, 0.7027]], "relaxed_in": "r²SCAN", "starting_structure": "a measured one from the Crystallography Open Database"}, "values": {"refractive_index_at_long_wavelengths": 1.91, "electronic_permittivity": 3.63, "refractive_index_at_589_nm": 1.96, "birefringence_at_long_wavelengths": 0.002, "birefringence_at_589_nm": 0.001, "abbe_number": 23, "onset_of_direct_absorption_at_1_per_μm_eV": 3.71, "onset_above_band_gap_eV": 0.69, "onset_of_direct_absorption_at_10_per_μm_eV": 4.05, "direct_absorption_at_589_nm_per_μm": 0, "efficiency_of_an_ideal_solar_cell_0.5_μm_thick_by_direct_absorption_percent": 0.6}, "measured": ["Measured on NaSbO3 (R-3): refractive index 1.75 (powder, commercial grade, about 95% pure).", "Measured on NaSbO3 (R-3): size of the birefringence 0.21 (at 589 nm, optically negative, rotary compensator)."], "ground_state": {"method": "r²SCAN", "program": "dft", "energy_above_hull_meV_per_atom": 49, "magnetic_order": "none"}, "notes_on_the_results": {"notes": ["Every transition is moved up by 0.91 eV, which makes the least direct gap 3.02 eV, as in HSE06. That is also its band gap.", "The transition across r²SCAN's least direct gap, at Γ, is forbidden or nearly so: its Kane energy 2|p|²/m is under 0.01 eV. The first transition at that point whose mean Kane energy is 1 eV or more lies 0.69 eV higher.", "Direct absorption that is under 1 per μm, but can still matter in a thick piece, begins at the least direct gap of 3.02 eV.", "Some polarisation reaches 1 per μm at 3.69 eV, and at 3.83 eV all of them do, a spread of 0.14 eV. By axis, it is first reached at 3.71 eV along a, 3.69 eV along b and 3.83 eV along c.", "Up to 10 eV, the mean ε₂, smoothed by 0.1 eV, has a peak of 2.0 at 5.4 eV.", "Sunlight (AM1.5G) offers 1.7 mA/cm² above the band gap of 3.02 eV, of which a film 500 nm thick on a mirror, with no reflection at its front, absorbs 0.3. With only the radiative loss of a perfect absorber with that gap, a film's efficiency would be 0.6%.", "The remaining notes are on the crystal's structure and ground state.", "The crystal lies 49 meV per atom above another structure of this formula, a measured one (COD 9005220) in space group R-3."]}, "run_times": {"this_property": ["HSE06 single point with band energies (20 atoms, 54 k-points, bands at 7 k-points): 31 s on 16 vCPUs (AMD EPYC).", "r²SCAN single point with independent-particle optics (20 atoms, 72 k-points, 36-point k-mesh for the optics, 137 bands, k·p interpolation between the k-points): 68 s on 4 vCPUs (AMD EPYC).", "r²SCAN single point with independent-particle optics (20 atoms, 72 k-points, 1 k-point for the optics, 28 empty bands): 16 s on 4 vCPUs (AMD EPYC).", "Together these used 14 vCPU-minutes."]}}